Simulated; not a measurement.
{"formula": "Y3MgFe8", "space_group": "R3m", "property": "plasma frequency and Fermi velocity", "method": {"name": "r²SCAN", "program": "The DFT code and BoltzTraP2 26.3.1", "known_error": "In our tests on 28 metals, its plasma frequencies missed the measured ones by 13% in the median and were mostly too high, most of all in the magnets Fe and FeSn, at 1.7 and 2.6 times the measured."}, "notes": ["BoltzTraP2 interpolated the bands from 132 irreducible k-points. The sums over the Fermi surface are at 300 K, without spin–orbit coupling. The plasma frequency is Drude's, unscreened. All electrons are taken to have one mean free path λ, which isn't calculated. Correlations that make electrons heavier are left out.", "These are the figures of the magnetic order that is given, and can change much with that order.", "The remaining notes are on the crystal's structure and ground state.", "r²SCAN puts the magnetic metals Cr, Fe and Co too low in energy beside many of their compounds, so one that has been made can seem unstable, most of all where that element is among its competing phases.", "r²SCAN can give a metal moments that are too large, or that the real one lacks, and can choose the wrong order."], "structure": {"cell": {"a": 5.16, "c": 25.255}, "sites": [["Y", "3a", 0, 0, 0], ["Y", "3a", 0, 0, 0.1264], ["Y", "3a", 0, 0, 0.5049], ["Mg", "3a", 0, 0, 0.6284], ["Fe", "3a", 0, 0, 0.3155], ["Fe", "3a", 0, 0, 0.8147], ["Fe", "9b", 0.1654, 0.8346, 0.3972], ["Fe", "9b", 0.1665, 0.8335, 0.899]], "relaxed_in": "r²SCAN", "starting_structure": "a calculated one from the Alexandria database"}, "values": {"plasma_frequency_eV": 2.89, "rms_fermi_velocity_1e5_m_per_s": 2.86, "resistivity_times_mean_free_path_1e-16_ohm_m2": 22.6, "lowest_plasma_frequency_eV": 2.85, "highest_plasma_frequency_eV": 2.96, "resistivity_times_mean_free_path_along_best_axis_1e-16_ohm_m2": 18.5, "resistivity_times_mean_free_path_along_worst_axis_1e-16_ohm_m2": 25.5, "spin_polarisation_of_current_percent": 62}, "ground_state": {"method": "r²SCAN", "program": "dft", "energy_above_hull_meV_per_atom": 89, "magnetic_order": "ferrimagnetic"}, "notes_on_the_results": {"notes": ["The plasma frequency is 2.85 eV in the ab plane and 2.96 along c, with a root mean square of 2.89.", "The resistivity times λ is 25.5 × 10⁻¹⁶ Ω m² in the ab plane and 18.5 along c, with a harmonic mean of 22.6.", "The mean plasma frequency is 2.60 eV for the majority spin and 1.25 eV for the minority spin, which add in squares. In these sums the two spins have 0.12 and 0.51 states per eV and atom, with root-mean-square velocities of 5.89 and 1.38 × 10⁵ m/s. With one relaxation time, the current's spin polarisation is 62%, in favour of the majority spin."]}, "run_times": {"this_property": ["r²SCAN single point with band energies, 3 runs (12 atoms, 512 k-points, spin-polarised): from 25 s (bands at 58 k-points) to 74 s (bands at 320 k-points) on 16 vCPUs (AMD EPYC), summing to 2.3 min.", "BoltzTraP2, band interpolation and Boltzmann transport, 2 runs (12 atoms, 17 bands): 8 s (132 irreducible k-points) and 10 s (58 irreducible k-points) on 4 vCPUs (AMD EPYC).", "Together these used 39 vCPU-minutes."]}}